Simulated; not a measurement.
{"film": "amorphous In–W oxide (In:W = 14:1)", "defect": "one H in an oxygen vacancy", "series": "Single H atoms in oxygen vacancies in amorphous In–W oxide (In:W = 14:1), from site to site", "method": "Plane-wave PAW DFT in our DFT code, at the one k-point (¼, ¼, ¼) and at the film's own fixed lattice. r²SCAN found the structures, with the middle of a smooth cutoff at 330 eV in the searches and then at 540 eV. HSE06, DD-PBE0 and HISS are single points at those structures, at 510 eV. DD-PBE0 has 1/ε∞ = 0.24 of exact exchange, by the film's calculated ε∞, and HISS is a double range-separated hybrid. An even number of electrons was relaxed without spin, and then tested for a lower magnetic state in r²SCAN, but in the hybrids' single points only at saddles with a narrow gap, and where W has about a fifth or more of r²SCAN's highest filled level. \"HSE06, relaxed\" is no single point, but has each structure converged again in HSE06. At each charge DFT relaxed starting structures about the site, and for a full shell that stayed there a learned potential proposed more. The lowest form at the site was taken, which needn't be the lowest in the cell. Where hops were searched, it then settled, step by step, into any lower minimum that it reaches with its electrons kept, either over less than 0.2 eV or, if that minimum is no hop away, by a way no higher than its lowest hop. Values are for the settled form unless they say otherwise. No search was made for single electrons on one or two W ions, which r²SCAN may not hold. Only forms with the H on metal were searched, and a hydroxyl beside trapped electrons may lie lower, as one did by 1.1 eV in r²SCAN in a cell of amorphous SnO₂. Further electrons count as the defect's if a metal within 4.2 Å of the H has a good share of them, so their trap may be a new bond beside it. Some starts at −1 moved metals, an O or the H by 1 to 3 Å to make room for one, and how fast such a form arises is unknown. The learned potential followed up only the first round of those starts, and only where that gave a new or lower form. A formation energy has the Fermi level at the conduction edge, counts O from ½O₂ and H from ½H₂ at rest, and has Kumagai and Oba's correction for a charge's images. A level (q/q′) is the Fermi level at which those charges tie. Levels are counted from the same method's conduction edge in the perfect cell, with its atoms at rest, so a negative one is in the gap and a positive one in the band. That edge is at Γ, from a 2×2×2 mesh. Electrons that spread over more than a quarter of the atoms are the band's, and give no value. Atoms' shares and charges, lengths and harmonic wavenumbers are r²SCAN's. A free energy adds the ideal gas and three modes for each atom that comes or goes, and no other change in the film's vibrations or edges. To see whether the glass itself had relaxed, each full shell's form was undone, with any missing O put back in the best of up to 25 holes. A form one hop away wasn't, and may include such a gain. It's the end of one of the lowest few hops, and others may end lower. A metal counts as bonded to O and to H within 2.65 and 2.45 Å for In and 2.55 and 2.25 Å for W. A bond to O is broken or made if it passes that by 0.15 Å on both sides. Coordinates are in Å from the O, the vacant site, the H or the middle of two H.", "film's_making": "The film is modelled by 6 cubic and periodic cells of 156 atoms, with no surface and no hydrogen of their own. They're fully oxidised (In at +3, W at +6), so no cation dopes them, and they have no carriers. A learned potential cooled each from a melt, at 30 K/ps from 1,900 to 700 K, at no pressure. Its cations began mixed at random, and cells so small can't show whether they would separate. 1 more of this film's cells was dropped for beginning to crystallise. r²SCAN relaxed the cells to zero pressure, though a cube keeps a shear stress, mostly of 1 to 2 GPa, and aged them: it put a vacancy (neutral, and +2) or a proton at each O, or a hydride beside each metal atom, relaxed, undid that and relaxed again, and kept forms that were over 0.04 eV lower with no O–O or metal–metal bond. A wider search can still find lower ones. A sputtered or ALD film isn't made so, and its structure may differ.", "known_errors": "A random sample of defects was repeated, across some tens of amorphous oxides of In or Sn with various other cations. At the same structures, 34 r²SCAN levels differed in VASP by 0.03 eV, and 70 formation energies by 0.05 (root mean squares; 2 and 4% of the gap). From each method's conduction edge, 136 levels lay on average 0.53 eV higher in r²SCAN than in the RPA with G₀W₀'s edge, and 0.38 higher in HSE06 (20 and 14% of G₀W₀'s gap). DD-PBE0's and HISS's differed from the RPA's by 2 and 4% of it (root mean squares), though their gaps are 19 and 23% wider. None of those was a one-electron level, or that of a hydroxyl's own search. The following tests are of the same methods in amorphous In–Ga–Zn oxides, and not in this film. At 34 sites r²SCAN's search was repeated with twice the effort and another seed. Of their 60 forms, 49 kept their energy within 0.05 eV. Seven came out lower, by up to 0.4 eV (about 30% of r²SCAN's gap), and four higher, by up to 0.75. Forms in five compositions were relaxed again in cells eight times as large, in r²SCAN at the lower cutoff and with no new search. Some bare vacancies then gave their electrons to the band, and fell by 0.4 to 1.5 eV (30% of r²SCAN's gap or more), so the small cell can hold forms that a film wouldn't. They were all three neutral ones whose filled level lay within 0.3 eV of the conduction edge, three of 13 from there to 0.7, and seven of nine at +1 within 0.6, but none of 13 deeper forms. With electrons kept at the defect, 39 levels moved by 0.05 eV (root mean square; 4% of that gap), and 81 formation energies by 0.06, but 20 others, in which more than five atoms move over 0.5 Å, by 0.18 (15%). Those tests were made before starts that rearrange the film were added at −1. With about twice the starts, that form's energy then stayed within 0.05 eV at 11 of 16 sites, fell at two, by up to 0.7 eV (about half of r²SCAN's gap), and rose at three, by up to 0.5. In cells eight times as large, 20 forms with two electrons trapped beside one H were relaxed again too. Five of the nine whose filled level lay over r²SCAN's conduction edge or within 0.3 eV of it gave them to the band, but none of 11 deeper ones. With their electrons kept, their levels moved by 0.05 eV (root mean square; 3% of r²SCAN's gap).", "lab_check": "Nothing that this method gives for defects in this film has been checked against measurements. Against six measured amorphous oxides with Sn or Mg, HSE06's gaps were on average 31% too narrow, and HISS's and DD-PBE0's 12 and 15% off (root mean squares). What follows is of the same method in oxides of In, Ga and Zn alone. We found no measured thermodynamic level or formation energy of this defect in an amorphous film, so those and their trends with composition are unchecked. In crystalline ZnO, r²SCAN makes H on an O site a shallow donor, as is observed. Five of hydrogen's harmonic wavenumbers in crystalline ZnO and In₂O₃ were 5.3% from measured ones in r²SCAN (root mean square, with the stretches' anharmonicity taken out), which just misses our bar of 5%. This defect's two were 8% low and 5% high. HSE06's gap of amorphous InGaZnO₄ is 21% under measured ones, and DD-PBE0's and HISS's are 8 to 9% over.", "cell": {"atoms": "In56 W4 O96", "side_Å": 12.7, "film's_density_g/cm³": 7.04}, "site": "cell 4, site 154 (In2W), an O that was chosen at random, apart from its cell's others", "that_O_in_the_perfect_film": {"its_metals_(and_how_many_O_each_has)": "W at 1.85 Å (6 O), In at 2.15 Å (6 O), In at 2.25 Å (6 O)", "Bader_charge_e": -1.19, "electron's_potential_energy_over_the_mean_at_O_eV": -0.31, "atoms_within_3.5_Å_xyz": "O 0.00 0.00 0.00; W -1.47 1.12 -0.06; In 0.68 -1.62 -1.23; In 0.28 -0.49 2.18; O -0.74 1.38 2.05; O -0.52 2.59 -0.46; O 1.17 -2.14 1.17; O -2.48 -0.23 1.06; O -2.12 0.64 -1.68; O -1.18 -2.51 -0.82; O 2.12 0.68 1.87; O 0.24 -0.43 -2.96; O 2.76 -0.70 -1.07; In 3.14 -1.08 1.09"}, "cell's_gap_eV": {"r²SCAN": 1.31, "HSE06": 2.3, "DD-PBE0": 2.9, "HISS": 3.25, "HSE06, relaxed": 2.4}, "calculated_static_permittivity_in_the_correction": 18.3, "charges": [{"charge": "+1", "starting_structures": "28", "hydrogen_is": "H on metal", "hydrogen": [{"nearest_O_Å": 2.427, "its_metals": "W at 1.88 Å (5 O), In at 2.05 Å (5 O), In at 2.27 Å (5 O)", "Bader_charge_e": -0.5}], "from_the_chosen_site_Å": 0.29, "film's_change": {"furthest_move": "O by 0.54 Å", "move_over_0.5_Å": "1 O", "bonds_broken": "1 In–O"}, "atoms_within_3.5_Å_xyz": "H 0.00 0.00 0.00; W -1.36 1.28 -0.14; In 0.86 -1.38 -1.25; In 0.47 -0.32 2.20; O 0.01 2.37 -0.52; O -0.61 1.51 1.89; O -2.35 -0.01 0.96; O 1.32 -1.89 1.09; O -1.82 0.62 -1.72; O -0.98 -2.30 -0.88; O 2.22 0.94 1.81; O 0.49 -0.19 -2.99; O 2.86 -0.44 -1.07; O -0.97 -1.75 2.66; In -0.98 -3.11 1.05", "H's_wavenumbers_cm⁻¹": [1549, 1007, 781], "formation_energy_eV": {"r²SCAN": 2.87, "HSE06": 2.85, "DD-PBE0": 3.12, "HISS": 3.53, "HSE06, relaxed": 2.89}, "of_which_the_images'_correction_in_r²SCAN_eV": 0.07, "to_add_for_a_free_energy_eV": {"for its H, against 0.05 bar of H₂": {"100 °C": 0.32, "250 °C": 0.45}, "note": "Those two gases can't be in equilibrium together. In H₂, water sets a far lower potential for O, which wasn't calculated."}}, {"charge": "0", "starting_structures": "7, of which 5 gave electrons to the conduction band", "hydrogen_is": "H on metal", "hydrogen": [{"nearest_O_Å": 2.477, "its_metals": "W at 1.86 Å (5 O), In at 1.95 Å (4 O), In at 2.40 Å (5 O)", "Bader_charge_e": -0.49}], "trapped_electrons": {"of_the_highest_filled_level": "In with 5 O has 19% (and gains 0.32 e), In with 4 O has 13% (and gains 0.34 e)", "closest_of_those_metals": "In–In at 3.30 Å, against 3.42 in the perfect film"}, "from_the_chosen_site_Å": 0.45, "film's_change": {"furthest_move": "O by 2.60 Å", "move_over_0.5_Å": "4 O and 2 In", "bonds_broken": "7 In–O", "bonds_made": "5 In–O and 1 W–O"}, "trapped_electrons'_Kohn–Sham_level_eV": {"r²SCAN": 0.0, "HSE06": -0.39, "DD-PBE0": -0.97, "HISS": -0.89}, "formation_energy_eV": {"r²SCAN": 6.13, "HSE06": 6.03, "DD-PBE0": 6.05, "HISS": 6.51}}, {"charge": "−1", "starting_structures": "82, of which 63 gave electrons to the conduction band, 2 went to another place or bonding, 1 trapped their charge elsewhere in the film and 1 were passed over, as undoing such a form left the glass itself lower", "hydrogen_is": "H on metal", "hydrogen": [{"nearest_O_Å": 2.397, "its_metals": "W at 1.88 Å (4 O), In at 2.21 Å (5 O), In at 2.35 Å (4 O)", "Bader_charge_e": -0.51}], "trapped_electrons": {"of_the_highest_filled_level": "In with 4 O has 22% (and gains 0.80 e), In with 4 O has 11% (and gains 0.41 e)", "closest_of_those_metals": "In–In at 2.85 Å, against 3.47 in the perfect film"}, "from_the_chosen_site_Å": 0.34, "film's_change": {"furthest_move": "O by 2.55 Å", "move_over_0.5_Å": "10 O and 7 In", "bonds_broken": "10 In–O and 1 W–O", "bonds_made": "12 In–O"}, "atoms_within_3.5_Å_xyz": "H 0.00 0.00 0.00; W -1.57 1.03 -0.01; In 0.94 -1.59 -1.20; In 0.28 -0.47 2.29; O -0.41 2.30 0.55; O -2.31 -0.48 0.63; O -1.69 0.90 -1.78; O 1.35 -1.96 1.10; O -0.83 -2.56 -0.82; O 0.48 -0.41 -2.91; O 2.10 0.62 2.15; O 2.26 2.23 0.12; O 2.92 -0.61 -1.12", "H's_wavenumbers_cm⁻¹": [1442, 906, 710], "trapped_electrons'_Kohn–Sham_level_eV": {"r²SCAN": -0.44, "HSE06": -1.0, "DD-PBE0": -1.59, "HISS": -1.58, "HSE06, relaxed": -1.04}, "formation_energy_eV": {"r²SCAN": 6.41, "HSE06": 6.07, "DD-PBE0": 5.8, "HISS": 6.28, "HSE06, relaxed": 5.98}, "of_which_the_images'_correction_in_r²SCAN_eV": 0.08, "to_add_for_a_free_energy_eV": {"note": "Those two gases can't be in equilibrium together. In H₂, water sets a far lower potential for O, which wasn't calculated."}}], "level_(+1/−1)_from_the_conduction_edge_eV": {"r²SCAN": 1.77, "HSE06": 1.61, "DD-PBE0": 1.34, "HISS": 1.37, "HSE06, relaxed": 1.55}, "stable_charge_at_the_conduction_edge,_before_any_hop": {"r²SCAN": "+1", "HSE06": "+1", "DD-PBE0": "+1", "HISS": "+1", "HSE06, relaxed": "+1"}, "those_methods_agree_on_it": true, "formation_energy_of_this_site's_vacancy_with_no_H,_before_any_settling_elsewhere,_by_charge_eV": {"0": {"r²SCAN": 5.64, "HSE06": 5.42, "DD-PBE0": 5.45, "HISS": 6.1}}, "energy_of_filling_it_from_H₂,_for_each_H,_with_electrons_at_the_conduction_edge_eV": {"from charge 0 to +1": {"r²SCAN": -2.76, "HSE06": -2.58, "DD-PBE0": -2.33, "HISS": -2.56}}, "notes": ["At charge 0, in relaxed HSE06, the electrons lie in the conduction band, so there is no value.", "At charge 0, in r²SCAN and HSE06, the highest filled level lies over the conduction edge or within 0.6 eV of it, so in a larger cell the band may take its electrons.", "At charge 0, the program warns of gap_may_close in relaxed HSE06.", "At charge 0, relaxing in HSE06 led to another structure, with a move of 2.4 Å, so that has no value.", "At charge −1, a start whose charge was trapped further off, and so doesn't count as this defect's, lay 0.4 eV lower in the search.", "At charge −1, the film doesn't go back once the defect is undone, but in r²SCAN stays 1.29 eV over where it began."], "note_on_the_runs": "A run of rough relaxations has up to four, with the time of all and the steps of the longest.", "run_times": ["rough r²SCAN relaxations of a search, in our DFT code, 60 runs (156 atoms): 90 to 3,262 s each on 4 vCPUs (AMD EPYC, AMD EPYC 9755, Intel Xeon).", "relaxations with a learned potential, and not DFT (156 atoms): 6 s on one shared H100.", "r²SCAN relaxation and single point, in our DFT code, 5 runs (156 atoms): 194 to 810 s each on 8 vCPUs (AMD EPYC, AMD EPYC 9755, Intel Xeon).", "single points in HSE06, DD-PBE0, HISS, with the search for lower states, in our DFT code, 4 runs (156 atoms): 39 to 101 s each on one H100.", "HSE06 relaxation and single point, in our DFT code, 4 runs (156 atoms): 23 to 83 s each on one H100.", "r²SCAN force constants by finite differences, in our DFT code, 3 runs (156 atoms): 162 to 306 s each on 8 vCPUs (AMD EPYC, AMD EPYC 9755, Intel Xeon).", "the molecule O₂ in each method, in our DFT code (2 atoms): 331 s on 8 vCPUs (AMD EPYC 9755).", "the molecule H₂ in each method, in our DFT code (2 atoms): 312 s on 8 vCPUs (Intel Xeon).", "single points in r²SCAN, HSE06, DD-PBE0, HISS, with the search for lower states, in our DFT code (156 atoms): 114 s on one H100.", "single points in HSE06, with the search for lower states, in our DFT code (156 atoms): 34 s on one H100."]}